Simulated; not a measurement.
{"formula": "YAgZn", "space_group": "P6_3/mmc", "property": "Bader charges", "method": {"name": "r²SCAN, with Bader's analysis of the density", "program": "our DFT code", "known_error": "In our tests on over 100 crystals, our DFT code's and VASP's mean charges of an element differed by 0.01 e in the median, and by about 0.3 e at most, in perchlorates, where our DFT code's match a calculation with all the electrons."}, "notes": ["A Bader charge is not an oxidation state: in a salt it's usually smaller, and in an alloy it also counts how the atoms share the space.", "Our own script averages the atoms' charges, and gives any maximum of the density on a bond between two like atoms of a non-metal or metalloid to those atoms.", "Electrons between the atoms, as in an electride, count as an atom's unless the density has a maximum there."], "values": {"mean_charges_e": {"Y": 1.66, "Ag": -1.15, "Zn": -0.52}, "mean_basin_volumes_Å3": {"Y": 16.5, "Ag": 26.1, "Zn": 20.4}}, "structure": {"cell": {"a": 4.562, "c": 6.989}, "sites": [["Y", "2a", 0, 0, 0], ["Ag", "2c", "1/3", "2/3", 0.25], ["Zn", "2d", "1/3", "2/3", 0.75]], "relaxed_in": "r²SCAN", "starting_structure": "a calculated one, made by putting other elements into a structure from the Materials Project or the Crystallography Open Database and relaxing it with the learned potential PET-OMat"}, "ground_state": {"method": "r²SCAN", "program": "our DFT code", "energy_above_hull_meV_per_atom": 38, "magnetic_order": "none"}, "run_times": {"this_property": ["Our DFT code, r²SCAN single point with Bader charges (6 atoms, 847 k-points): 13 s on 4 vCPUs (AMD EPYC)."]}}